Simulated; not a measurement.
{"formula": "RbCuMnCl5", "space_group": "C2/c", "property": "orbital make-up of the electronic states", "method": {"name": "r²SCAN+U+rVV10 (U = 1.7 eV on Mn), with Löwdin's projections of the states", "program": "our DFT code", "known_error": "In our tests on eleven compounds of Cr to Ni, VASP's U, which acts on other orbitals than our DFT code's, gave the d states 1 to 9 points more of the valence edge, in one made the lowest empty state another band's, and moved the d states' centre up by up to 0.4 eV and the anion's p down by up to 0.6 in the five where those were compared, while another choice of orbitals often changes a share by 10 to 60% of itself."}, "notes": ["Our DFT code projects the states on free atoms' orbitals, made orthogonal by Löwdin's method, and our own script averages over energy, so counts and shares are approximate.", "A shell's centre is the mean energy of the middle 80% of its filled states, over all its element's atoms, and its marks are the means around their 10% and 90% points. Its count includes its share of the bonds, so a formally empty shell has one too.", "Energies are from the valence-band top, and states are counted down to −12 eV, or −17 for Rb 4p and Cl 3p. A shell may have gaps between its marks, so its centre is a mean and needn't be a level. Weight in a distant band can pull a mark far out, and the centre too.", "The U lowers the filled states of the shell that it acts on and raises the empty ones, so these figures depend on its size.", "The shares of the highest filled and the lowest empty state are means over any states that are degenerate with them. Those within 0.3 eV can differ, since a flatter band nearby can outweigh that state.", "The rest of the states lies in shells that aren't named, such as most elements' outer s, or in no orbital, as between the atoms. Most metals' empty p shells aren't projected on, so their neighbours' counts and shares take in part of that weight.", "These states are calculated without spin–orbit coupling, which would split Rb 4p.", "The remaining notes are on the crystal's structure and ground state.", "r²SCAN binds monovalent Cu in halides too weakly against divalent Cu and the metal, by 0.3 to 0.5 eV for each Cu atom in our tests against measurement. So it makes the real CuCl, CuBr and CuI unstable, and halides with less Cu too stable.", "r²SCAN+U+rVV10 can choose the wrong magnetic order, or give one to a crystal that really has none."], "caution": "The crystal's structure or ground state is in some doubt; see the notes after the results.", "structure": {"cell": {"a": 7.916, "b": 11.921, "c": 9.158, "beta": 109.88}, "sites": [["Rb", "4e", 0, 0.3358, 0.25], ["Cu", "4e", 0, 0.6771, 0.25], ["Mn", "4a", 0, 0, 0], ["Cl", "4e", 0, 0.0671, 0.25], ["Cl", "8f", 0.0762, 0.2028, 0.5919], ["Cl", "8f", 0.1698, 0.4402, 0.9367]], "relaxed_in": "r²SCAN+U+rVV10 (U = 1.7 eV on Mn)", "starting_structure": "a calculated one from the Alexandria database"}, "values": {"filled_shells": {"Rb 4p": {"electrons_per_atom": 6.0, "centre_eV": -9.27, "lower_mark_eV": -9.3, "upper_mark_eV": -9.2}, "Cu 3d": {"electrons_per_atom": 9.4, "centre_eV": -2.3, "lower_mark_eV": -4.2, "upper_mark_eV": -0.9}, "Mn 3d": {"electrons_per_atom": 5.2, "centre_eV": -3.36, "lower_mark_eV": -4.7, "upper_mark_eV": -1.3}, "Cl 3p": {"electrons_per_atom": 5.6, "centre_eV": -2.62, "lower_mark_eV": -4.6, "upper_mark_eV": -1.1}}, "shares_within_0.3_eV_of_the_valence_band_top_percent": {"Cl 3p": 56, "Mn 3d": 25, "Cu 3d": 16, "the rest": 3}, "shares_within_0.3_eV_of_the_conduction_band_bottom_percent": {"Cu 3d": 53, "Cl 3p": 41, "Mn 3d": 4, "the rest": 3}, "shares_of_the_highest_filled_state_percent": {"Cl 3p": 60, "Mn 3d": 30, "Cu 3d": 6, "the rest": 3}, "shares_of_the_lowest_empty_state_percent": {"Cu 3d": 60, "Cl 3p": 36, "Mn 3d": 1, "the rest": 4}, "other_spins_edge_below_the_valence_band_top_eV": 0.82, "other_spins_edge_above_the_conduction_band_bottom_eV": 3.53, "top_and_bottom_have_opposite_spins": false}, "ground_state": {"method": "r²SCAN+U+rVV10", "program": "our DFT code", "energy_above_hull_meV_per_atom": 60, "magnetic_order": "ferrimagnetic"}, "notes_on_the_results": {"notes": ["The highest energy at which Rb 4p holds most of the states is −9.21 eV, and the next band begins 3.60 eV above that.", "The remaining notes are on the crystal's structure and ground state.", "The electrons with a U may settle in several states, and this is the lowest that a search found in this cell.", "The crystal has moments on Cu, which has no U, and in our tests on such compounds so narrow a gap in r²SCAN+U+rVV10 was typically a seventh of HSE06's."]}, "run_times": {"this_property": ["Our DFT code, r²SCAN+U+rVV10 single point with density of states (16 atoms, 100 k-points, 567-point k-mesh for the density of states, spin-polarised): 2.7 min on 16 vCPUs (Intel Xeon)."]}}